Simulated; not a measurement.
{"series": "Knocking atoms off hydroxylated monoclinic HfO₂(001), with 7.6 bridging OH per nm², then modified (OH replaced by F: 1 in the cell, or 0.9 per nm²), along the normal", "what_changes": "the kicked atoms", "about": "These values are gathered from the members' own records, and the series may have further members that aren't given here. A pair of members is compared in the methods that have both. The methods disagree on it if two put it in opposite orders, each by more than any stated margin, and it's otherwise too close to tell if one is within that margin. Signs are counted likewise. A percentage is null where the mean size is within the margin. Agreement between methods doesn't show that they're right.", "quantities": [{"quantity": "the least kick that takes it off, in eV", "methods_and_checks": ["Molecular dynamics in r²SCAN in VASP, on few k-points, with each threshold found to within 3%. Where surfaces are compared, each has one site, chosen for its few bonds to the host, and beside a foreign atom if any is. It needn't be the easiest site. A group's atoms all get the same velocity, and the threshold for a recoil of just one of them could be quite different. A sample was searched again in other functionals. Three thresholds in r²SCAN were checked against electron-beam damage. A threshold's largest part is the energy to free an atom, which was checked by 24 elements' cohesive energies, without zero-point or spin–orbit terms. In r²SCAN those are a mean of 0.36 eV (6%) off, and the differences between elements 0.51 eV (25%), of which 94% have the right sign. The three thresholds meet the marks that were set beforehand, and those differences miss theirs, of 20%. Neither check has a surface of this sort, so it's unchecked."], "members": [{"member": "F from atom 116, with 2 bonds to Hf", "note": "Its own record lists doubts.", "r²SCAN": 9.03}, {"member": "Hf from atom 96, with 6 bonds to F and O", "note": "HfFO(OH) leaves. Its own record lists doubts.", "r²SCAN": 17.0}, {"member": "HfF from atom 96, with 6 bonds to Hf and O", "note": "HfFO(OH) leaves. Its own record lists doubts.", "r²SCAN": 17.7}]}, {"quantity": "the frozen removal energy, in eV", "methods_and_checks": ["In VASP, on few k-points. The energy to take the kicked atoms far away with every atom frozen, theirs and the slab's, as single points on the r²SCAN structure. The slab and the free atoms are each neutral, and each the lowest that a few starting spins led to. The other methods start from r²SCAN's electronic states, and only rVV10 has long-range dispersion. Nothing relaxes, so it's more than a desorption energy. It can't be measured."], "members": [{"member": "F from atom 116, with 2 bonds to Hf", "note": "Its own record lists doubts.", "r²SCAN": 7.32, "r²SCAN+rVV10": 7.4, "PBEsol": 7.54, "RPBE": 6.74, "HSE06": 7.06}, {"member": "Hf from atom 96, with 6 bonds to F and O", "note": "Its own record lists doubts.", "r²SCAN": 25.05, "r²SCAN+rVV10": 25.38, "PBEsol": 24.94, "RPBE": 22.47, "HSE06": 25.16}, {"member": "HfF from atom 96, with 6 bonds to Hf and O", "note": "Its own record lists doubts.", "r²SCAN": 20.53, "r²SCAN+rVV10": 20.94, "PBEsol": 20.38, "RPBE": 17.76, "HSE06": 20.52}], "agreement": {"margin": 0.1, "all methods": {"on_each_member's_sign": {"agree": 3, "disagree": 0}, "on_each_pair's_order": {"agree": 3, "disagree": 0}}, "r²SCAN+rVV10 against r²SCAN": {"on_each_member's_sign": {"agree": 3, "disagree": 0}, "on_each_pair's_order": {"agree": 3, "disagree": 0}, "mean_difference": 0.273, "mean_absolute_difference_as_percent_of_the_mean_size": 1.6, "mean_absolute_difference_in_changes_between_members_as_percent_of_their_mean_size": 1.9}, "PBEsol against r²SCAN": {"on_each_member's_sign": {"agree": 3, "disagree": 0}, "on_each_pair's_order": {"agree": 3, "disagree": 0}, "mean_difference": -0.0133, "mean_absolute_difference_as_percent_of_the_mean_size": 0.9, "mean_absolute_difference_in_changes_between_members_as_percent_of_their_mean_size": 2.1}, "RPBE against r²SCAN": {"on_each_member's_sign": {"agree": 3, "disagree": 0}, "on_each_pair's_order": {"agree": 3, "disagree": 0}, "mean_difference": -1.98, "mean_absolute_difference_as_percent_of_the_mean_size": 11.2, "mean_absolute_difference_in_changes_between_members_as_percent_of_their_mean_size": 12.4}, "HSE06 against r²SCAN": {"on_each_member's_sign": {"agree": 3, "disagree": 0}, "on_each_pair's_order": {"agree": 3, "disagree": 0}, "mean_difference": -0.0533, "mean_absolute_difference_as_percent_of_the_mean_size": 0.7, "mean_absolute_difference_in_changes_between_members_as_percent_of_their_mean_size": 2.1}}}]}